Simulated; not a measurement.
{"film": "amorphous InGaZnO₄ (cooled at 270 K/ps)", "defect": "one added H", "method": "Plane-wave PAW DFT in VASP 6.6.1, with the potentials In_d, Ga_d_GW, Zn, O and H, at 450 eV, in a periodic amorphous cell of about 72 metal atoms, made self-consistent at the one k-point (¼, ¼, ¼). Each run begins with a rough one in PBEsol, which in a charged cell gives a BRMIX warning, as it starts from neutral atoms. Every run is a single point at a structure that r²SCAN relaxed in our DFT code, in a cell that a learned potential had quenched. A defect's structure is a minimum from a search about one site. It needn't be the lowest there, nor its charge the stable one. The cell has one defect for about 100 O, and a uniform background cancels any charge. Its O are matched to the perfect film's by the least movement, which also names any vacant site, and a distance from the defect is from the nearest of that site and its H. r²SCAN and LAK are meta-GGAs, and HSE06 is a screened hybrid. A shift is a core electron's binding energy, as XPS sees it, less its element's mean in the perfect cell. An initial-state shift has no hole, and is that of the depth of r²SCAN's 1s level, for the metals too. A shift with the hole comes from the cost in total energy of taking an electron from one atom's O 1s, In 3d, Ga 2p or Zn 2p shell and out of the cell, while the valence electrons relax, without spin, and the atoms and the other core electrons are held. That cost less the 1s level's depth is set against its mean over eight O, or two atoms of that metal, drawn at random from the perfect cell, and the difference is added to the initial-state shift. A defect's cell is aligned with the perfect one on the levels of the half of the atoms that lie furthest from the defect. The atoms described are any hydroxyl's O, the nearest metal to any H on metal and, where electrons are trapped, the nearby metal or pair of metals whose spheres gain most s electrons in r²SCAN. Beside an H, those must also match the metals that hold the electrons in our DFT code. If that leaves no O or no metal, the most changed one is added, which is that within 4 Å whose 1s level the defect moves most, up or down. In, Ga and Zn count as bonded to O within 2.65, 2.35 and 2.5 Å, and to H within 2.45, 2.2 and 2.25, and H to O within 1.3.", "film's_making": "The film is modelled by 8 cubic, periodic and stoichiometric cells of 168 atoms, with no surface and no hydrogen of their own. A learned potential cooled each from a melt, at 270 K/ps from 1,900 to 700 K, at no pressure. r²SCAN relaxed the cells to zero pressure, though a cube keeps a shear stress of about 1 GPa, and aged them: it put a vacancy (neutral, and +2) or a proton at each O, or a hydride beside each metal atom, relaxed, undid that and relaxed again, and kept any form that was over 0.04 eV lower with no O–O or metal–metal bond. A wider search can still find lower ones. A sputtered or ALD film isn't made so, and its structure may differ.", "known_errors": "An initial-state shift can have the wrong sign beside a defect: in our first 450 or so defects, r²SCAN's hole added 0.4 to 1.0 eV at a hydroxyl, and took 0.3 to 1.0 eV from a metal with trapped electrons, 0.2 ± 0.1 from a hydride's metal and 0.1 ± 0.2 from an O beside a vacancy. Beside a charged defect that was alone, with no free carriers, the shifts would be roughly 0.2 eV higher for each positive charge and lower for each negative one, which can be 100% of them, and that isn't added. The few drawn atoms leave the zero of the shifts with a hole unsure by about 0.04 eV, or 8% of a shift of 0.5 eV. In five defects' cells, a cutoff of 600 eV or four k-points moved r²SCAN's shifts by at most 0.01 eV, or 2% of their mean size. Between gases, such shifts were within about 5% of those of PySCF with all electrons, though each metal had only two or three gases. No larger cell was tried, and no second code has repeated a film.", "lab_check": "Against hydroxyls' measured O 1s shifts in eight crystalline hydroxides and oxyhydroxides, r²SCAN's were 14% (0.16 eV) off on average, mostly too small, which passes our bar of 25%. LAK's and HSE06's were 12% off. In amorphous InGaZnO₄, ZnGa₂O₄ and ZnAl₂O₄, seven separations of O 1s from a metal's line, less the same in that metal's own oxide, were 92% (0.23 eV) off in r²SCAN, which misses that bar, though the sources themselves scatter by 0.1 to 0.3 eV. The shifts of metal–metal bonds in GaSe and InSe had the right sign and were 33% too small, but are too few for a test. No shift at a vacancy or a hydride was checked.", "series": "XPS shifts: added H atoms in amorphous InGaZnO₄ (cooled at 270 K/ps)", "cell": {"name": "cell 4, site 136", "atoms_with_no_defect": "In24 Ga24 Zn24 O96", "side_Å": 12.87, "film's_density_g/cm³": 5.75}, "charge": "−1", "hydrogen_is": "a hydroxyl", "atoms_within_4_Å_of_the_defect_or_described_below,_by_their_numbers_in_this_cell,_xyz_in_Å": "H 168: 0.00 0.00 0.00; O 142: 0.03 0.62 -0.74; Ga 28: 1.62 1.52 -1.06; O 131: 0.20 -2.48 0.74; O 128: -2.65 0.28 0.28; In 20: -1.94 1.55 -1.09; Zn 50: -1.38 -2.00 1.68; O 110: -0.95 1.89 2.38; O 146: 2.69 1.79 0.41; O 77: 0.39 -1.88 -2.76; In 11: 0.31 0.42 3.41; In 8: -0.06 -3.22 -1.32; O 136: 2.68 0.45 -2.19; O 116: -1.55 -0.73 3.12; O 164: 3.32 -1.07 0.92; O 155: -2.51 -1.44 -2.16; In 22: 2.88 0.45 2.23; O 130: 0.98 2.79 -2.20; Zn 66: 2.53 -2.71 0.20; In 14: -2.80 0.84 2.33; Ga 43: -3.52 -1.18 -0.57; In 3: -1.06 -0.68 -3.61; Zn 63: 2.20 -1.42 -2.81; O 117: -1.66 3.47 -0.32; O 111: -1.77 1.28 -3.19; O 125: -3.17 -2.14 1.04", "about_this_form": ["In r²SCAN this form's highest filled level lies over the conduction edge or within 0.3 eV of it, so in a larger cell the band may take its electrons.", "The perfect film here is a lower form of the cell, to which the search for this defect led, though the drawn atoms are the first form's.", "Its H is bonded as at charge +1, and metals nearby trap the two further electrons. Except in Ga-rich films with no In, such forms nearly always lie over their site's form at +1 in HSE06, even with the Fermi level at the conduction edge."], "atoms": [{"line": "O 1s of atom 142", "is": "a hydroxyl's O", "neighbours_(and_how_many_O_each_metal_has)": "Ga at 1.86 Å (4 O), In at 2.20 Å (5 O); H at 0.967 Å", "from_the_defect_Å": 0.97, "in_the_perfect_film": "Ga at 1.82 Å (4 O), In at 2.10 Å (5 O), In at 2.45 Å (6 O)", "moved_from_there_Å": 0.71, "initial-state_shift_in_r²SCAN_eV": 1.14, "of_which_the_change_from_the_perfect_film_eV": 1.73, "shift_with_the_hole_eV": {"r²SCAN": 2.09, "LAK": 2.25, "HSE06": 2.14}}, {"line": "In 3d of atom 11", "is": "a metal with a share of the trapped electrons", "neighbours": "O at 2.19, 2.21, 2.31 and 2.31 Å; nearest metal In at 2.83 Å", "from_the_defect_Å": 3.45, "in_the_perfect_film": "O at 2.08, 2.15, 2.18, 2.18 and 2.23 Å; nearest metal Zn at 2.98 Å", "moved_from_there_Å": 0.44, "s_electrons_gained_in_r²SCAN": 0.14, "initial-state_shift_in_r²SCAN_eV": -0.06, "of_which_the_change_from_the_perfect_film_eV": -0.38, "shift_with_the_hole_eV": {"r²SCAN": -0.69, "LAK": -0.71, "HSE06": -0.79}}, {"line": "In 3d of atom 22", "is": "a metal with a share of the trapped electrons", "neighbours": "O at 2.05, 2.21, 2.23, 2.26 and 2.39 Å; nearest metal In at 2.83 Å", "from_the_defect_Å": 3.67, "in_the_perfect_film": "O at 2.11, 2.13, 2.14, 2.15, 2.30 and 2.52 Å; nearest metal Zn at 2.97 Å", "moved_from_there_Å": 0.8, "s_electrons_gained_in_r²SCAN": 0.08, "initial-state_shift_in_r²SCAN_eV": -0.14, "of_which_the_change_from_the_perfect_film_eV": -0.1, "shift_with_the_hole_eV": {"r²SCAN": -0.59, "LAK": -0.67, "HSE06": -0.69}}], "other_atoms_within_4_Å": {"columns": "the atom (and its neighbours), its distance from the defect in Å, its initial-state shift in r²SCAN, and the change in that from the perfect film, in eV", "rows": ["Ga 28 (4 O) 2.46 0.28 0.72", "O 131 (InZn3, was InZn2) 2.60 -0.02 -0.04", "O 128 (In2Ga) 2.68 -0.22 -0.02", "In 20 (5 O) 2.71 0.15 0.18", "Zn 50 (3 O) 2.96 0.26 -0.16", "O 110 (In3, was In3Zn) 3.18 -0.55 -0.85", "O 146 (InGa2Zn, was InGaZn) 3.25 0.26 0.59", "O 77 (In2Zn) 3.36 0.05 0.24", "In 8 (5 O) 3.48 0.02 0.02", "O 136 (InGaZn2) 3.49 0.35 0.14", "O 116 (In2Zn2) 3.56 -0.19 -0.48", "O 164 (In2Zn2) 3.61 -0.52 0.01", "O 155 (In2Ga, was In3Ga) 3.61 -0.33 -0.14", "O 130 (Ga2Zn) 3.69 0.30 0.30", "Zn 66 (5 O, was 4 O) 3.71 -0.37 -0.17", "In 14 (5 O) 3.74 -0.23 -0.42", "Ga 43 (5 O) 3.76 -0.21 -0.20", "In 3 (5 O, was 6 O) 3.82 0.10 0.14", "Zn 63 (4 O) 3.84 -0.14 0.04", "O 117 (InGa2) 3.86 0.21 0.00", "O 111 (In2Zn2) 3.86 0.40 0.37", "O 125 (InGaZn) 3.96 -0.43 -0.35"]}, "initial-state_shifts_in_r²SCAN_of_the_cell's_95_O_other_than_a_hydroxyl's": {"mean_change_from_the_perfect_film_of_the_13_within_4_Å_eV": -0.02, "greatest_eV": {"here": 0.68, "at_the_same_sites_in_the_perfect_film": 0.65}, "number_over_+0.8_eV": {"here": 0, "at_the_same_sites_in_the_perfect_film": 0}}, "rough_addition_to_the_shifts_beside_the_defect_if_it_were_alone,_with_no_background_or_free_carriers,_as_a_point_charge_in_the_film's_calculated_static_permittivity_eV": -0.22, "mean_seconds_for_one_hole_on_16_vCPUs,_with_the_last_two_starting_from_r²SCAN's_orbitals": {"the start in PBEsol": 294, "r²SCAN": 461, "LAK": 588, "HSE06": 3240}, "run_times": ["r²SCAN ground state, with core levels and field gradients, in VASP, 2 runs (168 to 169 atoms): 625 to 683 s each on 16 vCPUs (AMD EPYC).", "single points with a core hole in r²SCAN, then LAK, then HSE06, in VASP, 3 runs (169 atoms): 2,860 to 5,673 s each on 16 vCPUs (AMD EPYC).", "LAK ground state, with core levels and field gradients, in VASP (169 atoms): 573 s on 16 vCPUs (AMD EPYC).", "HSE06 ground state, with core levels and field gradients, in VASP (169 atoms): 1,864 s on 16 vCPUs (Intel Xeon)."]}